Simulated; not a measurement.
{"fragment": "CH3CN", "formula": "C2H3N", "face": "NiSi(111)", "about": "Part of a network of reactions for the thermal atomic layer deposition of NiSi on itself. The slab was cut from the crystal at rev-vdW-DF2's lattice (a = 5.156, b = 3.364, c = 5.600 Å), and is 8.2 Å thick, with its lowest 57% of atoms held and Ni and Si outermost. In rev-vdW-DF2 it had the lowest surface energy, by only 1 to 3%, of 39 endings of 9 low-index faces that aren't polar, each in its smallest cell, at chemical potentials midway between those of the film's equilibria with its two neighbouring solids. In rev-vdW-DF2's tests of this slab with Cl, CO and an adatom, a finer k-mesh than the energies' moved an energy of adsorption by up to 0.01 eV (0.8%), a wider cell (where the site was the same) by 0.009 eV (0.7%), and more held layers by 0.03 eV (2.3%), where the percentages are of those energies' mean size.", "method": "Plane-wave PAW DFT. rev-vdW-DF2 made the structures and vibrations, from starts that learned potentials proposed, and r²SCAN+rVV10, optB88-vdW and RPBE are single points on those structures. optB88-vdW is close kin to rev-vdW-DF2, so their agreement shows little, and RPBE has no dispersion, so it binds large fragments too weakly. A star marks what is adsorbed. Each fragment is alone in its cell on a clean face, where a film that grows is crowded and rough. Energies are electronic, with no zero-point energy unless they say so. The slab is Ni42Si48, with its lowest 51 atoms held, in a cell of 1.16 nm² by 25 Å, with a dipole correction. Its k-mesh is 2×2 shifted for structures and 3×3 shifted for energies, which are extrapolated from a Gaussian smearing of 0.2 eV. Each energy had a search for lower electronic states. rev-vdW-DF2's also tested for a magnet, and the other methods have spin only where it found one. Free molecules and solids were relaxed in rev-vdW-DF2 too, in cells and meshes of their own, and each method has one cutoff for them and the slab. Atoms count as bonded within 1.22 times the sum of their covalent radii plus 0.1 Å, and hollows of different stacking aren't told apart. Wavenumbers are with the slab held still, so by the reduced mass the stretch of a bond to one of its atoms is too low, by up to about half where that atom is much the lighter.", "search": "The learned potential PET-MAD relaxed 112 starts, which were made by docking it at random sites. It then tried 64 changes to the lowest. Another learned potential relaxed 144 more starts. DFT relaxed 6 of the proposed structures.", "known_errors": ["Against 9 binding energies of H, O and small molecules on Ru, Rh and Ir, derived from measurements, the mean absolute error was 0.33 eV (29% of the mean size) in rev-vdW-DF2, 0.49 (43%) in r²SCAN+rVV10, 0.33 (29%) in optB88-vdW and 0.29 (25%) in RPBE. In rev-vdW-DF2, all of them were too strong. RPBE's error is mostly that of NH₃ and two alkanes, which it binds too weakly or not at all. In rev-vdW-DF2, 7 differences between them of over 0.2 eV (0.61 on average) were 25% off, and 100% had the right sign. So rev-vdW-DF2 missed our pass mark (0.2 eV and 25%, with differences under 50% off and 85% right in sign). Trends between faces are barely tested. No measured case had a halogen, a precursor or a large ligand, or was on Mo or a compound.", "A random 75 early fragments were searched again, about three times as hard and from another seed. In rev-vdW-DF2 that found a state over 0.1 eV lower (3% of a mean formation energy) in 6 of them, by at most 0.8 eV. The larger ones among them had had about 50 to 65 starts on PET-MAD, where later ones have 112."], "adsorption_energy_eV": {"reaction": "CH3CN(g) → CH3CN*", "rev-vdW-DF2": -1.89, "r²SCAN+rVV10": -2.13, "optB88-vdW": -1.83, "RPBE": -0.87, "range": "1.26 eV, 75% of their mean size (0.30 eV without RPBE)", "signs": "agree"}, "formation_energy_eV": {"reaction": "2 CH4(g) + NH3(g) → CH3CN* + 4 H2(g)", "rev-vdW-DF2": 1.52, "r²SCAN+rVV10": 1.7, "optB88-vdW": 1.47, "RPBE": 2.61, "range": "1.14 eV, 62% of their mean size (0.23 eV without RPBE)", "signs": "agree"}, "desorption": {"about": "Whole, by detailed balance with an ideal gas, assuming that every collision sticks with no barrier, on 15 sites a nm². It may react sooner. The adsorbate's atoms vibrate harmonically on a rigid slab, with imaginary modes and those under 50 cm⁻¹ raised to that, which understates the entropy of what is loosely bound.", "°C": [200, 300, 400], "rev-vdW-DF2_zero_point_change_on_adsorbing_eV": 0.05, "free_energy_of_adsorption_at_10_Pa_eV": {"rev-vdW-DF2": [-0.54, -0.26, 0.01], "r²SCAN+rVV10": [-0.78, -0.51, -0.23], "optB88-vdW": [-0.48, -0.21, 0.07], "RPBE": [0.48, 0.75, 1.03]}, "log10_rate_constant_per_s": {"rev-vdW-DF2": [-1.7, 1.7, 4.1], "r²SCAN+rVV10": [-4.2, -0.4, 2.3], "optB88-vdW": [-1.0, 2.3, 4.5], "RPBE": [9.2, 10.7, 11.7], "range": [13.4, 11.1, 9.4], "range_without_RPBE": [3.2, 2.7, 2.2]}}, "in_rev-vdW-DF2": {"bonded": "C to 1 Ni and 1 Si; N to 2 Si", "bonds_to_the_slab_Å": {"C5–Si(s)": [1.9], "C5–Ni(s)": [2.11], "N6–Si(s)": [1.77, 1.8]}, "own_bonds_Å": {"C1–H2": 1.1, "C1–H3": 1.1, "C1–H4": 1.1, "C1–C5": 1.51, "C5–N6": 1.44}, "bader_charge_e": -2.14, "bader_charges_e": {"C1": 0.03, "H2": 0.02, "H3": 0.02, "H4": 0.01, "C5": -0.44, "N6": -1.77}, "work_function_eV": {"clean": 4.92, "with_it": 4.74}, "d_band_centre_of_the_bonded_atoms_when_clean_eV": -1.9, "largest_move_of_a_slab_atom_Å": 0.36, "wavenumbers_cm-1": "139 207 243 333 358 421 604 648 903 979 1068 1096 1342 1404 1420 2907 2967 3002", "poses_and_their_eV_above_it_on_the_structures_mesh": [["C to 1 Ni and 1 Si; N to 2 Si", 0.0], ["C to 1 Si; N to 1 Si", 0.3], ["C to 2 Si; N to 1 Ni and 1 Si", 0.47], ["C to 1 Ni and 1 Si; N to 1 Ni and 1 Si", 0.48], ["C to 1 Ni and 2 Si; N to 2 Si", 0.48]], "structure_Å": "C1 0.00 0.00 2.26; H2 0.73 -0.50 2.92; H3 -0.08 1.05 2.59; H4 -0.98 -0.48 2.38; C5 0.50 -0.08 0.84; N6 1.81 0.49 0.67; Si(s) 0.13 -1.50 -0.36; Ni(s) -0.77 0.98 -0.46; Si(s) 1.44 1.94 -0.33; Si(s) 3.07 -0.33 -0.28"}, "run_times": ["a search for a fragment's poses with the learned potential PET-MAD (96 atoms): 754 s on 16 vCPUs (AMD EPYC).", "relaxations with a learned potential, and not DFT (96 atoms): 29 s on one shared H100.", "rev-vdW-DF2 relaxation of a slab, 7 runs (90 to 96 atoms): 40 to 155 s each on 16 vCPUs (AMD EPYC).", "rev-vdW-DF2 single point on a slab, with a search for lower electronic states, 3 runs (90 to 96 atoms): 27 to 401 s each on 16 vCPUs (AMD EPYC, Intel Xeon).", "r²SCAN+rVV10 single point on a slab, with a search for lower electronic states, 2 runs (90 to 96 atoms): 126 to 162 s each on 16 vCPUs (AMD EPYC).", "optB88-vdW single point on a slab, with a search for lower electronic states, 2 runs (90 to 96 atoms): 44 to 46 s each on 16 vCPUs (AMD EPYC).", "RPBE single point on a slab, with a search for lower electronic states, 2 runs (90 to 96 atoms): 29 to 48 s each on 16 vCPUs (AMD EPYC).", "rev-vdW-DF2 force constants of an adsorbate by finite differences in the DFT code (96 atoms): 442 s on 16 vCPUs (AMD EPYC)."]}